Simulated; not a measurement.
{"formula": "Li5Ca9(BO3)7F2", "space_group": "P1", "property": "effective masses", "method": {"name": "r²SCAN without spin–orbit coupling or phonons, as the bare bands' conductivity masses, averaged over each edge's carriers at 300 K", "program": "The DFT code and BoltzTraP2 26.3.1", "known_error": "In our tests against HSE06 with spin–orbit coupling, r²SCAN's mean masses were 8% off for the electrons of 12 semiconductors and 13% off for the holes of nine, which were mostly too light."}, "notes": ["A carrier's mass is the harmonic mean over directions.", "The distance to the next band is the least at one k-point, among the states within 0.1 eV of the edge.", "The remaining notes are on the crystal's structure and ground state.", "The gap in r²SCAN is typically 20 to 30% too narrow, by our tests."], "caution": "The crystal's structure or ground state is in some doubt; see the notes after the results.", "structure": {"cell": {"a": 3.545, "b": 12.838, "c": 12.892, "alpha": 60.12, "beta": 88.17, "gamma": 87.96}, "sites": [["Li", "1a", 0, 0, 0], ["Li", "1a", 0.0281, 0.4481, 0.8853], ["Li", "1a", 0.0721, 0.6761, 0.4764], ["Li", "1a", 0.5233, 0.1156, 0.5116], ["Li", "1a", 0.9917, 0.5174, 0.161], ["Ca", "1a", 0.0175, 0.8594, 0.7197], ["Ca", "1a", 0.0532, 0.0941, 0.3313], ["Ca", "1a", 0.4678, 0.5204, 0.3678], ["Ca", "1a", 0.497, 0.7972, 0.9961], ["Ca", "1a", 0.4982, 0.2297, 0.8465], ["Ca", "1a", 0.524, 0.3548, 0.1005], ["Ca", "1a", 0.5417, 0.62, 0.6965], ["Ca", "1a", 0.6018, 0.8839, 0.27], ["Ca", "1a", 0.9971, 0.2518, 0.5878], ["B", "1a", 0.0166, 0.6124, 0.9268], ["B", "1a", 0.0234, 0.7279, 0.2137], ["B", "1a", 0.0411, 0.1377, 0.0949], ["B", "1a", 0.5003, 0.0283, 0.8014], ["B", "1a", 0.5097, 0.3177, 0.3359], ["B", "1a", 0.5574, 0.8501, 0.5031], ["B", "1a", 1.0077, 0.4484, 0.6232], ["O", "1a", 0.0121, 0.4942, 0.0187], ["O", "1a", 0.0123, 0.7074, 0.9477], ["O", "1a", -0.0027, 0.3314, 0.7157], ["O", "1a", 0.0252, 0.6331, 0.8106], ["O", "1a", 0.041, 0.2295, 0.1221], ["O", "1a", 0.0634, 0.5414, 0.6439], ["O", "1a", 0.0928, 0.0208, 0.1887], ["O", "1a", 0.1577, 0.7377, 0.3075], ["O", "1a", 0.4979, 0.011, 0.9162], ["O", "1a", 0.4913, 0.4306, 0.2372], ["O", "1a", 0.5006, 0.9281, 0.7877], ["O", "1a", 0.5027, 0.1428, 0.7056], ["O", "1a", 0.5033, 0.3031, 0.4497], ["O", "1a", 0.5296, 0.8312, 0.6178], ["O", "1a", 0.5344, 0.2175, 0.3231], ["O", "1a", 0.5649, 0.963, 0.4043], ["O", "1a", 0.5781, 0.7524, 0.4851], ["O", "1a", 0.9543, 0.8293, 0.1056], ["O", "1a", 0.9597, 0.6161, 0.2296], ["O", "1a", 0.9655, 0.47, 0.5069], ["O", "1a", 0.9878, 0.1605, 0.9812], ["F", "1a", 0.0246, 0.0719, 0.5425], ["F", "1a", 0.5305, 0.4078, 0.8845]], "relaxed_in": "r²SCAN", "starting_structure": "a measured one from the Crystallography Open Database"}, "values": {"electron_mass_mₑ": 0.6, "electron_masses_by_direction_mₑ": {"at 2° from the normal to the bc plane": 0.44, "at 15° from the normal to the ab plane": 0.73, "at 15° from b": 0.74}, "electron_density_of_states_mass_mₑ": 0.6, "effective_density_of_conduction_states_at_300_K_per_cm3": 1.2e+19, "conduction_bottom_at": "Γ", "distance_to_the_next_conduction_band_eV": 0.44, "hole_mass_mₑ": 2.9, "hole_masses_by_direction_mₑ": {"at 13° from b": 2.1, "at 13° from the normal to the ab plane": 2.3, "at 3° from the normal to the bc plane": 8.2}, "hole_density_of_states_mass_mₑ": 3.0, "effective_density_of_valence_states_at_300_K_per_cm3": 1.3e+20, "valence_top_at": "Γ", "distance_to_the_next_valence_band_eV": 0.11}, "ground_state": {"method": "r²SCAN", "program": "dft", "energy_above_hull_meV_per_atom": 5, "magnetic_order": "none"}, "notes_on_the_results": {"notes": ["The remaining notes are on the crystal's structure and ground state.", "The crystal's relaxation moved far from the starting structure."]}, "run_times": {"this_property": ["r²SCAN single point with band energies, 5 runs (44 atoms, 24 k-points): from 41 s (bands at 55 k-points) to 4.0 min (bands at 320 k-points) on 16 vCPUs (AMD EPYC), summing to 13 min.", "BoltzTraP2, band interpolation and Boltzmann transport (44 atoms, 5 bands, 556 irreducible k-points): 5 s on 4 vCPUs (AMD EPYC).", "Together these used 3.5 vCPU-hours."]}}